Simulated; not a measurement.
{"material": "RuZn₃ on ZnO(0001)", "family": "contacts to zinc oxide and gallium oxide", "design": {"semiconductor": "ZnO", "face": "(0001)", "contact": "RuZn3"}, "name": "RuZn₃ on ZnO(0001)", "semiconductor": "ZnO", "semiconductor_face": "(0001)", "contact": "RuZn3", "contact_structure": "relaxed from COD 7007706", "contact_space_group": "I4/mmm", "spin": "none, so any magnetic order is left out", "terminating_element": null, "segregated_element": null, "method": "Periodic cells of alternating semiconductor and contact, each with two interfaces and its own orientation of the contact, which takes the strain. The learned potential PET-MAD chose each cell's endings and arrangement. Our DFT code then relaxed all but the semiconductor's middle in r²SCAN (PAW, 480 eV). A barrier joins r²SCAN's Fermi level to the bulk's HSE06 band edges through the electrostatic potential in that middle, with spin–orbit coupling in the valence edge. It is the named face's, and the interface energy is the mean of that face's and the opposite one's. The interface energy is against the bulk semiconductor and the strained contact, whose strain energy is the learned potential's, at the chemical potentials given, which are in the middle of any range that is left free, and against the pure element for any added atoms. That with no reservoir has each cell at the potentials that favour it least, of those that the two crystals allow. A relaxation has settled once its forces are under 0.12 eV/Å and the next step promises under 0.03 eV, or once they are under 0.35 eV/Å and two steps have gained under 0.03 eV.", "check_against_measurements": {"summary": "This method failed its comparison with measurements on such contacts. Against published electron barriers of 28 contacts on ZnO and β-Ga₂O₃, it was 0.57 eV off (root mean square), and 0.28 eV too low on average. The difference between two contacts was 0.75 eV off, which is worse than the 0.25 eV of predicting none, as it makes barriers vary with the metal far more than measured ones do. Compounds and interface energies are unchecked. That comparison came before the search was made to favour stoichiometric faces, and a rerun of most of its cases was still worse than predicting none. The calculated gaps of ZnO and β-Ga₂O₃ are only 2.50 and 4.19 eV, against a measured 3.35 (as quoted in Allen's thesis, University of Canterbury, 2008) and 4.88 (as quoted by Mock et al., Physical Review B 96, 245205, 2017), so hole barriers are probably too low. So these values are this method's, and aren't known to be a real contact's.", "properties": {}}, "notes": ["with one cell, the barrier is that of the arrangement found, and another search could give a different one", "on this polar face the barrier is rough, as the potential's slope in the semiconductor's middle is followed in a straight line to the face", "every interface is clean and at 0 K; the search lets the outer 3 to 4 Å of each crystal mix, which for a reactive metal can take up most or all of the contact, as that may be only 11 Å thick", "the search is short and can miss the lowest arrangement, and the barriers have no image lowering or band bending", "the k-mesh is shifted to leave out the zone's centre, so states at a band's very edge aren't sampled; a negative barrier means that the Fermi level lies in the band, and its size is rough", "VASP supplied the band edges' small steps from the k-mesh to the true extrema, and the spin–orbit shift", "in choosing the cells, any more or less O than a stoichiometric face has was priced at whichever end of the semiconductor's range of chemical potentials favours it least", "the search could add or remove outer atoms, so the element that meets the contact needn't be the one that usually ends this face"], "caution": "Some of these results are doubtful; see the notes after them.", "electron_barrier_eV": -0.41, "hole_barrier_eV": 2.91, "hse06_band_gap_eV": 2.5, "interface_energy_J_per_m2": 1.19, "interface_energy_with_no_reservoir_J_per_m2": 1.27, "values_are": "means over the cells", "cells_without_a_result": 0, "barrier_standard_error_eV": 0.27, "barrier_standard_error_is": "from the 0.27 eV by which such a contact's cells usually scatter", "chemical_potentials_against_the_elements_eV": {"Zn": -0.11, "O": -3.16, "Ru": -0.34}, "cells": [{"contact_face": "(001)", "contact_strains_percent": [5.9, 1.9], "area_angstrom2": 45.4, "formula": "O44Ru12Zn84", "electron_barrier_eV": -0.41, "hole_barrier_eV": 2.91, "interface_energy_J_per_m2": 1.19, "rough_electron_barrier_at_the_opposite_face_eV": -0.01, "k_mesh": [6, 4, 1], "largest_force_eV_per_angstrom": 0.043, "relaxation_settled": true, "thickest_mixed_layer_angstrom": 0.0, "contact_atoms": 53, "contact_atoms_over_3.6_angstrom_from_the_semiconductors": 42, "structure_from_the_learned_potential": {"lattice_angstrom": [[0.0, 5.61, 0.0], [-8.097, -2.805, 0.0], [3.108, 0.318, 39.244]], "species": ["Ru", "Ru", "Ru", "Zn", "Zn", "Zn", "Zn", "Zn", "Zn", "Zn", "Zn", "O", "O", "O", "O", "O", "Zn", "Zn", "Zn", "Zn", "Zn", "O", "O", "O", "O", "O", "Zn", "Zn", "Zn", "Zn", "Zn", "O", "O", "O", "O", "O", "Zn", "Zn", "Zn", "Zn", "Zn", "O", "O", "O", "O", "O", "Zn", "Zn", "Zn", "Zn", "Zn", "O", "O", "O", "O", "O", "Zn", "Zn", "Zn", "Zn", "Zn", "O", "O", "O", "O", "O", "Zn", "Zn", "Zn", "Zn", "Zn", "O", "O", "O", "O", "O", "Zn", "Zn", "Zn", "Zn", "Zn", "Zn", "Zn", "Zn", "O", "O", "O", "O", "O", "Zn", "Zn", "Zn", "Zn", "Zn", "O", "O", "O", "O", "Zn", "Zn", "Zn", "Zn", "Zn", "Zn", "Zn", "Zn", "Zn", "Ru", "Ru", "Ru", "Zn", "Zn", "Zn", "Zn", "Zn", "Zn", "Ru", "Ru", "Ru", "Zn", "Zn", "Zn", "Zn", "Zn", "Zn", "Zn", "Zn", "Zn", "Zn", "Zn", "Zn", "Ru", "Ru", "Ru", "Zn", "Zn", "Zn", "Zn", "Zn", "Zn"], "cartesian_positions_angstrom": [[-3.655, 3.982, -14.609], [-1.201, 1.174, -14.608], [-6.476, 1.588, -14.59], [-3.863, 1.261, -14.486], [-0.996, 4.066, -14.488], [-6.481, -1.287, -14.42], [-5.011, 2.895, -12.752], [-7.942, -2.717, -12.75], [-2.726, -0.189, -12.736], [-2.126, 2.619, -12.737], [-6.465, 0.399, -12.507], [-1.669, 2.805, -10.827], [-3.186, -0.0, -10.826], [-4.877, 2.805, -10.793], [-8.075, 2.805, -10.791], [-6.474, 0.007, -10.673], [-0.056, 1.872, -10.146], [-4.799, -0.934, -10.144], [-3.269, 1.847, -10.123], [-1.586, 4.652, -10.121], [-6.476, 1.917, -10.043], [-0.01, 1.871, -8.186], [-4.844, -0.935, -8.184], [-3.242, 1.868, -8.174], [-1.612, 4.672, -8.173], [-6.476, 1.879, -8.114], [-6.476, -0.016, -7.521], [-1.622, 2.803, -7.508], [-3.234, -0.002, -7.508], [-0.01, 0.012, -7.492], [-4.845, 2.816, -7.491], [-6.478, -0.002, -5.558], [-3.238, 0.001, -5.551], [-4.855, 2.808, -5.538], [-0.003, 0.004, -5.538], [-1.62, 2.806, -5.551], [0.001, 1.874, -4.894], [-4.86, -0.93, -4.894], [-6.478, 1.866, -4.899], [-1.622, 4.674, -4.894], [-3.236, 1.869, -4.894], [0.0, 1.87, -2.929], [-4.858, -0.935, -2.929], [-6.478, 1.87, -2.929], [-1.619, 4.675, -2.929], [-3.239, 1.87, -2.929], [-6.478, 0.0, -2.296], [-3.239, 0.0, -2.296], [-4.858, 2.805, -2.296], [0.0, 0.0, -2.296], [-1.619, 2.805, -2.296], [-6.478, 0.0, -0.316], [-3.239, 0.0, -0.316], [-4.858, 2.805, -0.316], [0.0, 0.0, -0.316], [-1.619, 2.805, -0.316], [0.0, 1.87, 0.316], [-4.858, -0.935, 0.316], [-6.478, 1.87, 0.316], [-1.619, 4.675, 0.316], [-3.239, 1.87, 0.316], [0.0, 1.87, 2.296], [-4.858, -0.935, 2.296], [-6.478, 1.87, 2.296], [-1.619, 4.675, 2.296], [-3.239, 1.87, 2.296], [-6.478, 0.0, 2.929], [-3.239, 0.0, 2.929], [-4.858, 2.805, 2.929], [0.0, 0.0, 2.929], [-1.619, 2.805, 2.929], [-6.489, 0.004, 4.913], [-3.241, -0.015, 4.952], [-4.876, 2.805, 4.916], [0.002, -0.003, 4.927], [-1.609, 2.812, 4.928], [0.006, 1.859, 5.518], [-4.892, -0.941, 5.506], [-6.484, 1.858, 5.524], [-1.598, 4.673, 5.539], [-3.244, 1.885, 5.46], [-4.883, 2.789, 8.151], [-3.276, 0.003, 7.89], [-1.599, 2.759, 8.074], [-8.09, -0.961, 7.518], [-6.464, 1.843, 7.519], [-3.254, 1.904, 7.463], [-1.576, 4.678, 7.591], [-4.948, -0.935, 7.521], [-8.006, -2.786, 8.193], [-6.561, 0.03, 8.233], [-1.685, 4.713, 10.248], [-3.587, 1.998, 10.245], [-4.911, -1.262, 10.182], [-8.008, 2.692, 10.202], [-1.713, 2.758, 10.104], [-6.581, -0.144, 10.234], [-3.379, 0.046, 9.924], [-8.065, -1.153, 11.224], [-6.786, 1.573, 11.358], [-4.738, 2.986, 12.262], [-4.717, 0.248, 12.363], [-2.013, 3.022, 12.254], [-2.016, 0.284, 12.46], [-6.227, -1.221, 13.744], [-0.503, 4.409, 13.754], [-3.39, 1.702, 13.991], [-6.115, 1.635, 13.977], [-0.624, 1.698, 13.965], [-3.383, 4.425, 14.003], [-7.427, 3.048, 15.709], [-4.752, 0.23, 15.683], [-1.976, 3.072, 15.702], [-7.408, 0.236, 15.732], [-4.765, 3.06, 15.711], [-1.984, 0.245, 15.663], [-0.675, 1.638, 17.396], [-6.069, 1.641, 17.397], [-3.362, 4.464, 17.349], [-6.064, -1.16, 17.598], [-3.37, 1.65, 17.542], [-0.678, 4.456, 17.593], [-7.426, 0.244, 19.298], [-4.696, 3.048, 19.294], [-2.039, 0.25, 19.29], [-7.414, 3.048, 19.3], [-4.701, 0.251, 19.286], [-2.041, 3.049, 19.296], [-0.685, 1.634, 21.004], [-6.056, 1.633, 21.003], [-3.371, 4.475, 21.026], [-6.053, -1.156, 21.185], [-3.37, 1.629, 21.237], [-0.684, 4.453, 21.188], [-2.018, 0.242, 22.972], [-7.403, 0.194, 22.858], [-4.725, 3.095, 22.865], [-2.011, 3.093, 22.866], [-7.429, 2.998, 22.857], [-4.719, 0.241, 22.972]]}, "structure_relaxed_in_r2scan": {"lattice_angstrom": [[0.0, 5.61, 0.0], [-8.097, -2.805, 0.0], [3.103, 0.313, 39.349]], "species": ["Ru", "Ru", "Ru", "Zn", "Zn", "Zn", "Zn", "Zn", "Zn", "Zn", "Zn", "O", "O", "O", "O", "O", "Zn", "Zn", "Zn", "Zn", "Zn", "O", "O", "O", "O", "O", "Zn", "Zn", "Zn", "Zn", "Zn", "O", "O", "O", "O", "O", "Zn", "Zn", "Zn", "Zn", "Zn", "O", "O", "O", "O", "O", "Zn", "Zn", "Zn", "Zn", "Zn", "O", "O", "O", "O", "O", "Zn", "Zn", "Zn", "Zn", "Zn", "O", "O", "O", "O", "O", "Zn", "Zn", "Zn", "Zn", "Zn", "O", "O", "O", "O", "O", "Zn", "Zn", "Zn", "Zn", "Zn", "Zn", "Zn", "Zn", "O", "O", "O", "O", "O", "Zn", "Zn", "Zn", "Zn", "Zn", "O", "O", "O", "O", "Zn", "Zn", "Zn", "Zn", "Zn", "Zn", "Zn", "Zn", "Zn", "Ru", "Ru", "Ru", "Zn", "Zn", "Zn", "Zn", "Zn", "Zn", "Ru", "Ru", "Ru", "Zn", "Zn", "Zn", "Zn", "Zn", "Zn", "Zn", "Zn", "Zn", "Zn", "Zn", "Zn", "Ru", "Ru", "Ru", "Zn", "Zn", "Zn", "Zn", "Zn", "Zn"], "cartesian_positions_angstrom": [[-3.678, 3.998, -14.579], [-1.174, 1.214, -14.587], [-6.482, 1.595, -14.589], [-3.862, 1.264, -14.464], [-1.002, 4.077, -14.465], [-6.47, -1.279, -14.407], [-5.029, 2.875, -12.753], [-7.928, -2.726, -12.758], [-2.685, -0.156, -12.753], [-2.176, 2.649, -12.749], [-6.484, 0.422, -12.513], [-1.673, 2.805, -10.811], [-3.186, 0.0, -10.813], [-4.885, 2.794, -10.77], [-8.072, 2.795, -10.773], [-6.479, -0.002, -10.669], [-0.062, 1.864, -10.161], [-4.797, -0.94, -10.162], [-3.267, 1.848, -10.122], [-1.592, 4.653, -10.124], [-6.479, 1.904, -10.036], [-0.012, 1.867, -8.181], [-4.846, -0.937, -8.183], [-3.244, 1.866, -8.16], [-1.614, 4.671, -8.161], [-6.478, 1.874, -8.097], [-6.478, -0.022, -7.53], [-1.621, 2.801, -7.515], [-3.237, -0.004, -7.515], [-0.012, 0.012, -7.497], [-4.846, 2.817, -7.498], [-6.478, -0.005, -5.554], [-3.239, -0.001, -5.546], [-4.856, 2.807, -5.533], [-0.004, 0.002, -5.532], [-1.62, 2.804, -5.546], [0.001, 1.873, -4.901], [-4.86, -0.932, -4.901], [-6.478, 1.865, -4.908], [-1.623, 4.672, -4.901], [-3.237, 1.868, -4.901], [0.0, 1.87, -2.929], [-4.858, -0.935, -2.929], [-6.478, 1.87, -2.929], [-1.619, 4.675, -2.929], [-3.239, 1.87, -2.929], [-6.478, 0.0, -2.296], [-3.239, 0.0, -2.296], [-4.858, 2.805, -2.296], [0.0, 0.0, -2.296], [-1.619, 2.805, -2.296], [-6.478, 0.0, -0.316], [-3.239, 0.0, -0.316], [-4.858, 2.805, -0.316], [0.0, 0.0, -0.316], [-1.619, 2.805, -0.316], [0.0, 1.87, 0.316], [-4.858, -0.935, 0.316], [-6.478, 1.87, 0.316], [-1.619, 4.675, 0.316], [-3.239, 1.87, 0.316], [0.0, 1.87, 2.296], [-4.858, -0.935, 2.296], [-6.478, 1.87, 2.296], [-1.619, 4.675, 2.296], [-3.239, 1.87, 2.296], [-6.478, 0.0, 2.929], [-3.239, 0.0, 2.929], [-4.858, 2.805, 2.929], [0.0, 0.0, 2.929], [-1.619, 2.805, 2.929], [-6.492, 0.008, 4.9], [-3.232, -0.021, 4.935], [-4.876, 2.798, 4.897], [0.017, -0.006, 4.914], [-1.599, 2.806, 4.912], [0.014, 1.855, 5.536], [-4.896, -0.945, 5.496], [-6.474, 1.856, 5.558], [-1.583, 4.669, 5.537], [-3.241, 1.887, 5.453], [-4.845, 2.801, 8.173], [-3.268, -0.007, 7.849], [-1.595, 2.756, 8.083], [-8.081, -0.971, 7.517], [-6.435, 1.84, 7.545], [-3.245, 1.906, 7.434], [-1.552, 4.675, 7.552], [-4.947, -0.946, 7.478], [-7.993, -2.793, 8.223], [-6.545, 0.014, 8.257], [-1.716, 4.711, 10.265], [-3.542, 1.928, 10.351], [-4.908, -1.274, 10.214], [-8.033, 2.674, 10.215], [-1.691, 2.764, 10.075], [-6.582, -0.157, 10.244], [-3.382, 0.01, 9.828], [-8.054, -1.166, 11.255], [-6.852, 1.534, 11.417], [-4.739, 2.946, 12.262], [-4.679, 0.316, 12.374], [-2.042, 2.995, 12.259], [-2.052, 0.335, 12.468], [-6.198, -1.195, 13.718], [-0.539, 4.431, 13.734], [-3.39, 1.716, 14.052], [-6.133, 1.652, 13.97], [-0.609, 1.719, 13.94], [-3.393, 4.42, 13.979], [-7.433, 3.071, 15.693], [-4.765, 0.233, 15.687], [-1.974, 3.082, 15.71], [-7.414, 0.25, 15.722], [-4.778, 3.079, 15.724], [-1.982, 0.246, 15.661], [-0.672, 1.648, 17.4], [-6.09, 1.66, 17.4], [-3.364, 4.472, 17.356], [-6.07, -1.145, 17.627], [-3.375, 1.651, 17.573], [-0.68, 4.468, 17.618], [-7.431, 0.259, 19.353], [-4.711, 3.052, 19.343], [-2.033, 0.258, 19.342], [-7.418, 3.061, 19.356], [-4.715, 0.258, 19.339], [-2.036, 3.053, 19.347], [-0.687, 1.649, 21.103], [-6.061, 1.648, 21.103], [-3.374, 4.475, 21.101], [-6.07, -1.137, 21.285], [-3.378, 1.623, 21.335], [-0.675, 4.48, 21.29], [-2.024, 0.248, 23.079], [-7.411, 0.205, 22.979], [-4.735, 3.106, 22.965], [-2.013, 3.102, 22.966], [-7.435, 3.013, 22.99], [-4.724, 0.249, 23.081]]}}], "notes_on_the_results": {"notes": ["at electron barriers under 0.37 eV the Fermi level is inside r²SCAN's own conduction band, whose electrons may hold the barrier up", "the search could add or remove atoms at the chemical potentials given, as if from a reservoir, and the interface energy includes what that gained; had the two crystals been their only source, with pure elements left over, the same cells would give 1.27 J/m², or less if those elements reacted in turn"]}, "run_times": ["structure search with the learned potential PET-MAD (140 atoms): 1,301 s on 16 vCPUs (AMD EPYC).", "r²SCAN relaxation in our DFT code (140 atoms): 183 s on 16 vCPUs (AMD EPYC).", "r²SCAN single point in our DFT code (140 atoms): 747 s on 16 vCPUs (AMD EPYC)."]}